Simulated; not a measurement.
{"formula": "CeUZn2Sb2O2", "space_group": "P4mm", "property": "relaxed structure and formation energy", "method": {"name": "r²SCAN", "program": "dft", "known_error": "On compounds of Pa to Cm in our tests, with or without rVV10, it missed over 50 measured formation enthalpies by 0.07 to 0.08 eV per atom and 147 volumes by 2.2% on average."}, "notes": ["A learned potential took the relaxation's first steps, and DFT finished it. No distortion of lower symmetry was looked for, except any that an order of spins or orbitals brings, so the crystal may be unstable against one.", "The values with spin–orbit coupling rest on a further run, with no atom moved and the spins started along c. All the others leave it out. With Pa to Cm we haven't tested the coupling's effect on the formation energy against measurement, and it can differ much between functionals and between programs.", "The hull is built from a list of measured and predicted phases of these elements, in the same method. Most of those were relaxed by a learned potential and then loosely by DFT, which in a few left the potential's cell as it was.", "In our tests the cohesive energies of Th to Cm missed by up to 1 eV per atom.", "The states at the Fermi level are averaged over about 0.1 eV.", "A label such as Sb1 counts that element's sites, in the structure's order.", "Our list of phases has no other structure of this formula, so none was compared.", "r²SCAN leaves the 4f electron of trivalent Ce at the Fermi level, which can make an insulator a metal. A partly filled 4f shell has several states in r²SCAN, and a calculation can end in one that is up to 0.1 eV per atom above the lowest.", "A partly filled 5f shell has several states in r²SCAN, and a calculation can end in one that is up to 0.1 eV per atom above the lowest, with another gap and another ranking of the magnetic orders. In our tests, r²SCAN's volumes for metals with moments on uranium ran from 4% too small to 7% too large.", "The moments on uranium are the spins alone, without the orbital moment, which opposes the spin and is usually as large or larger. The real moments on uranium, and their order, may be quite different, and in many such metals they vanish.", "Uranium has no stable isotope, so this crystal is radioactive.", "r²SCAN can give a metal moments that are too large, or that the real one lacks, and can choose the wrong order.", "The moment on Ce is the spin alone, without the orbital moment, which opposes the spin and is usually larger."], "caution": "Some of these results are doubtful; see the notes after them.", "values": {"formation_energy_eV_per_atom": -1.721, "energy_above_hull_meV_per_atom": 50, "cohesive_energy_eV_per_atom": 4.62, "band_gap_eV": 0.0, "states_at_fermi_level_per_eV_per_atom": 0.07, "unenhanced_sommerfeld_coefficient_mJ_per_K2_per_mol_of_atoms": 0.15, "density_g_per_cm3": 7.9, "volume_Å3_per_atom": 20.62, "magnetic_order": "ferromagnetic", "kind_of_order_is_decided_in_this_method": false, "net_moment_μB_per_formula_unit": 3.99, "formation_energy_with_spin_orbit_eV_per_atom": -1.707, "band_gap_with_spin_orbit_eV": 0.0, "states_at_fermi_level_with_spin_orbit_per_eV_per_atom": 0.09, "dimensions_of_bonding": 3, "is_polar": true, "nearest_neighbours_Å": {"U–O": 2.36, "Ce–O": 2.41, "Zn–Sb": 2.71}, "neighbours": {"Ce": "4 O at 2.41 Å, 4 Sb at 3.47 Å and 4 U at 3.75 Å", "U": "4 O at 2.36 Å, 4 Sb at 3.49 Å and 4 Ce at 3.75 Å", "Zn": "4 Sb (2 at 2.71 and 2 at 2.72 Å) and 4 Zn at 2.93 Å", "Sb1": "4 Zn at 2.71 Å and 4 U at 3.49 Å", "Sb2": "4 Zn at 2.72 Å and 4 Ce at 3.47 Å", "O": "2 U at 2.36 Å and 2 Ce at 2.41 Å [OU₂Ce₂ tetrahedron, angles 104 to 123°]"}, "lowest_mixture_of_other_formulas": [{"formula": "Ce2ZnSb4", "space_group": "P-4m2", "share_of_atoms": 0.389, "formation_energy_eV_per_atom": -0.878, "structure_is_from": "the Materials Project"}, {"formula": "UO2", "space_group": "Cmce", "share_of_atoms": 0.375, "formation_energy_eV_per_atom": -3.691, "structure_is_from": "our own calculations"}, {"formula": "CeZn13", "space_group": "Fm-3c", "share_of_atoms": 0.194, "formation_energy_eV_per_atom": -0.212, "structure_is_by_analogy": true}, {"formula": "ZnSb2", "space_group": "P2_1/c", "share_of_atoms": 0.042, "formation_energy_eV_per_atom": -0.097, "structure_is_by_analogy": true}], "energy_above_that_mixture_meV_per_atom": 50}, "structure": {"cell": {"a": 4.15, "c": 9.578}, "sites": [["Ce", "1a", 0, 0, 0], ["U", "1b", 0.5, 0.5, 0.2446], ["Zn", "2c", 0.5, 0, 0.6232], ["Sb", "1a", 0, 0, 0.4418], ["Sb", "1b", 0.5, 0.5, 0.8066], ["O", "2c", 0.5, 0, 0.1275]], "relaxed_in": "r²SCAN", "before_relaxation": {"source": "a calculated one from the Open Quantum Materials Database", "space_group": "P4mm", "cell": {"a": 4.208, "c": 9.597}, "sites": [["Ce", "1a", 0, 0, 0], ["U", "1b", 0.5, 0.5, 0.2447], ["Zn", "2c", 0.5, 0, 0.6226], ["Sb", "1a", 0, 0, 0.4409], ["Sb", "1b", 0.5, 0.5, 0.806], ["O", "2c", 0.5, 0, 0.125]]}}, "notes_on_the_results": {"notes": ["Through its 4 O, Ce shares edges with 4 U, and corners with 4 Ce (Ce–O–Ce 119°). Through its 4 O, U shares edges with 4 Ce, and corners with 4 U (U–O–U 123°). That count leaves out Zn and Sb.", "The formation energy is relative to fcc Ce, α-U, hcp Zn, rhombohedral Sb and O₂ molecules.", "The magnetic order is undecided, since an order that lay near or below parallel spins in rougher runs has no final run on this structure.", "A distortion to a lower symmetry strains the crystal by up to 0.5% and shifts atoms by up to 0.04 Å, which is averaged out in the structure that is given. Before that averaging, U has 4 O (1 at 2.31, 2 at 2.36 and 1 at 2.41 Å); Ce has 4 O (1 at 2.38, 2 at 2.41 and 1 at 2.44 Å).", "It has no gap, as the valence and conduction bands overlap, by at least 0.23 eV. DFT can miss strong correlation in the 5f bands of uranium, so the real states at the Fermi level may be quite different.", "With spin–orbit coupling it has no gap, as the valence and conduction bands, of both spins together, overlap by at least 0.24 eV. Without it there is none, as they overlap by at least 0.23 eV. The two overlaps come from different k-points, so a change in them needn't all be the coupling's.", "Its bands, in r²SCAN, touch or overlap only slightly, and that functional can close a real gap."]}, "run_times": {"relaxation_and_ground_state": ["The learned potential PET-OMat, first guess at the structure, which DFT may not use (8 atoms): 9 s on 4 vCPUs (AMD EPYC).", "r²SCAN single point, 7 runs: from 60 s (8 atoms, 64 k-points, spin-polarised) to 6.8 min (8 atoms, 576 k-points, spin-polarised) on 4 vCPUs (Intel Xeon), summing to 19 min.", "r²SCAN single point, 5 runs (spin-polarised): from 32 s (16 atoms, 128 k-points, light settings) to 26 min (16 atoms, 280 k-points) on 16 vCPUs, summing to 36 min.", "r²SCAN relaxation, 4 runs (spin-polarised): from 77 s (8 atoms, 256 k-points, 8 steps) to 85 min (16 atoms, 126 k-points, 15 steps) on 16 vCPUs, summing to 2.3 h.", "r²SCAN relaxation, 2 runs (16 atoms, 280 k-points, spin-polarised): 40 min (5 steps) and 98 min (18 steps) on 32 vCPUs (Intel Xeon).", "r²SCAN relaxation, with its SCF unconverged, 4 runs (16 atoms, spin-polarised): from 5.9 min to 9.2 min (both of those: 280 k-points) on 16 vCPUs, summing to 31 min.", "r²SCAN single point with band energies, 3 runs (8 atoms, 576 k-points, spin-polarised): from 4.4 min (bands at 10 k-points) to 17 min (bands at 5 k-points) on 16 vCPUs, summing to 26 min.", "r²SCAN single point with density of states (8 atoms, 120 k-points, 960-point k-mesh for the density of states, spin-polarised): 5.2 min on 16 vCPUs (Intel Xeon).", "r²SCAN+SOC single point with density of states (8 atoms, 120 k-points, 960-point k-mesh for the density of states): 25 min on 16 vCPUs (Intel Xeon).", "r²SCAN+SOC single point with band energies (8 atoms, 120 k-points, bands at 18 k-points): 20 min on 16 vCPUs (Intel Xeon).", "Together these used 149 vCPU-hours."]}}